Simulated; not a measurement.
{"formula": "CoFeS2", "space_group": "Aem2", "property": "Bader charges", "method": {"name": "r²SCAN+rVV10, with Bader's analysis of the density", "program": "our DFT code", "known_error": "In our tests on over 100 crystals, our DFT code's and VASP's mean charges of an element differed by 0.01 e in the median, and by about 0.3 e at most, in perchlorates, where our DFT code's match a calculation with all the electrons."}, "notes": ["A Bader charge is not an oxidation state: in a salt it's usually smaller, and in an alloy it also counts how the atoms share the space.", "Our own script averages the atoms' charges, and gives any maximum of the density on a bond between two like atoms of a non-metal or metalloid to those atoms.", "The remaining notes are on the crystal's structure and ground state.", "r²SCAN's large moments can open a gap in a chalcogenide or pnictide of Fe, Co or Ni that is really a metal, as FeSe is, though a real gap may also be over twice as wide.", "r²SCAN+rVV10 can choose the wrong magnetic order, or give one to a crystal that really has none."], "structure": {"cell": {"a": 3.65, "b": 7.683, "c": 10.077}, "sites": [["Co", "4a", 0, 0, 0], ["Fe", "4c", 0.4898, 0.25, 0.0198], ["S", "4b", 0.5, 0, 0.1389], ["S", "4c", 0.017, 0.25, 0.3834]], "relaxed_in": "r²SCAN+rVV10", "starting_structure": "a calculated one from the Alexandria database"}, "values": {"mean_charges_e": {"Co": 0.65, "Fe": 0.99, "S": -0.82}, "mean_basin_volumes_Å3": {"Co": 11.9, "Fe": 11.1, "S": 23.8}}, "ground_state": {"method": "r²SCAN+rVV10", "program": "our DFT code", "energy_above_hull_meV_per_atom": 65, "magnetic_order": "antiferromagnetic"}, "notes_on_the_results": {"notes": ["The remaining notes are on the crystal's structure and ground state.", "The crystal's relaxation began in space group P-4m2 with 4 atoms in the primitive cell, and didn't keep that symmetry."]}, "run_times": {"this_property": ["Our DFT code, r²SCAN+rVV10 single point with Bader charges (16 atoms, 144 k-points, spin-polarised): 43 s on 16 vCPUs (AMD EPYC)."]}}